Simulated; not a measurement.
{"formula": "CsKSeO3", "space_group": "P-3m1", "property": "band gap", "method": {"name": "HSE06, without phonons or spin–orbit coupling, but for the values that name the coupling", "program": "dft", "known_error": "In our tests on crystals other than halides to which it gave 4 to 6 eV, HSE06 missed 14 measured band gaps by 0.4 eV on average, nearly always too narrow, and 28 edges of absorption by as much, either way."}, "notes": ["HSE06's band edges were sought on its k-mesh, at points where the ground state's bands lie at or near their edges, and where its own levels pointed to a narrower gap. So a place that symmetry doesn't fix is usually taken from those bands, and is only rough.", "Coordinates of k are in the reciprocal axes of the conventional cell."], "values": {"band_gap_eV": 5.59, "gap_type": "indirect", "valence_top_at": "A", "conduction_bottom_at": "K", "least_direct_gap_eV": 5.77, "least_direct_gap_at": "near k = (0.21, 0.01, 0.43)", "band_gap_with_spin_orbit_eV": 5.59}, "structure": {"cell": {"a": 6.283, "c": 7.406}, "sites": [["Cs", "2d", "1/3", "2/3", 0.1548], ["K", "1a", 0, 0, 0], ["K", "1b", 0, 0, 0.5], ["Se", "2d", "1/3", "2/3", 0.6659], ["O", "6i", 0.1914, 0.8086, 0.762]], "relaxed_in": "r²SCAN", "starting_structure": "a calculated one, made by putting other elements into a structure from the Materials Project or the Crystallography Open Database and relaxing it with the learned potential PET-OMat"}, "ground_state": {"method": "r²SCAN", "program": "dft", "energy_above_hull_meV_per_atom": 0, "band_gap_eV": 4.65, "magnetic_order": "none"}, "notes_on_the_results": {"notes": ["Spin–orbit coupling doesn't change the gap in r²SCAN on this structure, and so is taken not to change HSE06's."]}, "run_times": {"this_property": ["HSE06 single point with band energies (12 atoms, 18 k-points, bands at 5 k-points): 14 s on 16 vCPUs (Intel Xeon).", "r²SCAN+SOC single point with band energies (12 atoms, 36 k-points, with a search for the band edges over many further k-points): 11 s on 16 vCPUs (Intel Xeon).", "Together these used 6.7 vCPU-minutes.", "Of these, the runs added for a study of the band edges with spin–orbit coupling (methods run: r²SCAN+SOC) used 2.9 vCPU-minutes.", "A calculation may also rest on runs that weren't added for it."]}}